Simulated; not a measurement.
{"formula": "RbIn2PuBr6", "space_group": "R3", "property": "orbital make-up of the electronic states", "method": {"name": "r²SCAN+U (U = 1 eV on Pu), with Löwdin's projections of the states", "program": "dft", "known_error": "We haven't tested it with a U on an f shell, and without a U another choice of orbitals often changes a share by 10 to 60% of itself, and typically moves a centre by 0.1 eV, or by 0.3 for an early metal's d and 0.7 for a metal's p."}, "notes": ["The DFT code projects the states on free atoms' orbitals, made orthogonal by Löwdin's method, and our own script averages over energy, so counts and shares are approximate.", "A shell's centre is the mean energy of the middle 80% of its filled states, over all its element's atoms, and its marks are the means around their 10% and 90% points. Its count includes its share of the bonds, so a formally empty shell has one too.", "Energies are from the valence-band top, and states are counted down to −12 eV, or −17 for Rb 4p, In 5s, In 5p, Pu 6d and Br 4p. A shell may have gaps between its marks, so its centre is a mean and needn't be a level. Weight in a distant band can pull a mark far out, and the centre too.", "The U lowers the filled states of the shell that it acts on and raises the empty ones, so these figures depend on its size.", "In reality the 5f states of Pu are much changed by spin–orbit coupling and by correlation, which are left out, so their figures are only a rough guide.", "The shares of the highest filled and the lowest empty state are means over any states that are degenerate with them. Those within 0.3 eV can differ, since a flatter band nearby can outweigh that state.", "The rest of the states lies in shells that aren't named, such as most elements' outer s, or in no orbital, as between the atoms. Most metals' empty p shells aren't projected on, so their neighbours' counts and shares take in part of that weight.", "The d shell of Pu is wide enough to take in part of the neighbours' states, so its weight in the filled states can be too high.", "These states are calculated without spin–orbit coupling, which would split Br 4p, In 5p and Rb 4p.", "The remaining notes are on the crystal's structure and ground state.", "r²SCAN+U can choose the wrong magnetic order, or give one to a crystal that really has none."], "caution": "The crystal's structure or ground state is in some doubt; see the notes after the results.", "values": {"filled_shells": {"Rb 4p": {"electrons_per_atom": 6.0, "centre_eV": -10.39, "lower_mark_eV": -10.4, "upper_mark_eV": -10.4}, "In 5s": {"electrons_per_atom": 1.9, "centre_eV": -2.37, "lower_mark_eV": -4.4, "upper_mark_eV": -0.3}, "In 5p": {"electrons_per_atom": 0.8, "centre_eV": null, "lower_mark_eV": null, "upper_mark_eV": -1.5}, "Pu 6d": {"electrons_per_atom": 1.8, "centre_eV": null, "lower_mark_eV": null, "upper_mark_eV": -1.9}, "Pu 5f": {"electrons_per_atom": 5.2, "centre_eV": -0.91, "lower_mark_eV": -2.3, "upper_mark_eV": -0.3}, "Br 4p": {"electrons_per_atom": 5.4, "centre_eV": -2.32, "lower_mark_eV": -3.4, "upper_mark_eV": -1.3}}, "shares_within_0.3_eV_of_the_valence_band_top_percent": {"Br 4p": 39, "In 5s": 30, "Pu 5f": 27, "Pu 6d": 2, "In 5p": 2, "the rest": 1}, "shares_within_0.3_eV_of_the_conduction_band_bottom_percent": {"Pu 5f": 92, "Br 4p": 6, "the rest": 1}, "shares_of_the_highest_filled_state_percent": {"Br 4p": 43, "In 5s": 36, "Pu 5f": 16, "Pu 6d": 2, "In 5p": 2, "the rest": 1}, "shares_of_the_lowest_empty_state_percent": {"Pu 5f": 93, "Br 4p": 5, "In 5p": 1, "the rest": 1}, "other_spins_edge_below_the_valence_band_top_eV": 0.14, "other_spins_edge_above_the_conduction_band_bottom_eV": 1.7, "top_and_bottom_have_opposite_spins": false}, "structure": {"cell": {"a": 8.281, "c": 20.549}, "sites": [["Rb", "3a", 0, 0, 0], ["In", "3a", 0, 0, 0.2085], ["In", "3a", 0, 0, 0.7207], ["Pu", "3a", 0, 0, 0.515], ["Br", "9b", 0.0653, 0.348, 0.1089], ["Br", "9b", 0.0706, 0.6778, 0.2736]], "relaxed_in": "r²SCAN+U (U = 1 eV on Pu)", "starting_structure": "a calculated one from the Alexandria database"}, "ground_state": {"method": "r²SCAN+U", "program": "dft", "energy_above_hull_meV_per_atom": 37, "magnetic_order": "ferromagnetic", "kind_of_order_is_decided_in_this_method": false}, "notes_on_the_results": {"notes": ["Part of In 5p lies far down, among the s bands, which pull its lower mark down to −14.4 eV, and can pull its centre too, which comes out at −3.93 eV, so neither is given as a value.", "Part of Pu 6d lies far down, among the s bands, which pull its lower mark down to −14.5 eV, and can pull its centre too, which comes out at −4.91 eV, so neither is given as a value.", "The highest energy at which Rb 4p holds most of the states is −10.35 eV, and the next band begins 5.75 eV above that.", "The remaining notes are on the crystal's structure and ground state.", "The ground state's moments on plutonium are the spins alone, without the orbital moments that spin–orbit coupling brings. The real moments on plutonium, and their order, may be quite different, or they may vanish.", "The magnetic order is undecided, since the lowest states are too close to rank with confidence. The spins lie 8.2 Å or more apart and hardly couple, so they would be paramagnetic at all but the lowest temperatures.", "The gap depends on the order: in r²SCAN+U and on the same k-points, another state, with opposed spins and no net moment, has a gap that is 0.06 eV wider.", "An order of the f orbitals strains the crystal by up to 0.9% and shifts atoms by up to 0.05 Å, which is averaged out in the structure that is given.", "The electrons with a U may settle in several states, and this is the lowest that a search found in this cell."]}, "run_times": {"this_property": ["r²SCAN+U single point with density of states (10 atoms, 4×4×4 k-mesh, 8×8×8 k-mesh for the density of states, spin-polarised): 3.9 min on 16 vCPUs (Intel Xeon)."]}}